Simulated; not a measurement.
{"formula": "LaTiPt2Cu", "space_group": "I-4m2", "property": "Bader charges", "method": {"name": "r²SCAN, with Bader's analysis of the density", "program": "our DFT code", "known_error": "In our tests on over 100 crystals, our DFT code's and VASP's mean charges of an element differed by 0.01 e in the median, and by about 0.3 e at most, in perchlorates, where our DFT code's match a calculation with all the electrons."}, "notes": ["A Bader charge is not an oxidation state: in a salt it's usually smaller, and in an alloy it also counts how the atoms share the space.", "Our own script averages the atoms' charges, and gives any maximum of the density on a bond between two like atoms of a non-metal or metalloid to those atoms.", "Electrons between the atoms, as in an electride, count as an atom's unless the density has a maximum there.", "The values leave out spin–orbit coupling."], "structure": {"cell": {"a": 3.974, "c": 12.233}, "sites": [["La", "2a", 0, 0, 0], ["Ti", "2c", 0, 0.5, 0.25], ["Pt", "4e", 0, 0, 0.3867], ["Cu", "2d", 0, 0.5, 0.75]], "relaxed_in": "r²SCAN", "starting_structure": "a calculated one from the Alexandria database"}, "values": {"mean_charges_e": {"La": 1.59, "Ti": 1.49, "Pt": -1.48, "Cu": -0.13}, "mean_basin_volumes_Å3": {"La": 20.5, "Ti": 10.9, "Pt": 25.1, "Cu": 15.0}}, "ground_state": {"method": "r²SCAN", "program": "our DFT code", "energy_above_hull_meV_per_atom": 106, "magnetic_order": "none"}, "run_times": {"this_property": ["Our DFT code, r²SCAN single point with Bader charges (5 atoms, 972 k-points): 38 s on 4 vCPUs (Intel Xeon)."]}}